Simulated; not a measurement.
{"formula": "CsNaBi", "space_group": "P-1", "property": "relaxed structure and formation energy", "method": {"name": "r²SCAN+rVV10", "program": "dft"}, "notes": ["A learned potential took the relaxation's first steps, and DFT finished it. No distortion of lower symmetry was looked for, except any that an order of spins or orbitals brings, so the crystal may be unstable against one.", "The values with spin–orbit coupling rest on a further run, with no atom moved. All the others leave it out.", "The hull is built from a list of measured and predicted phases of these elements, in the same method. Most of those were relaxed by a learned potential and then loosely by DFT, which in a few left the potential's cell as it was.", "Without spin–orbit coupling, which lowers free atoms of Tl, Pb, Bi and Po, the cohesive energy is too high.", "The formation energy is relative to bcc Cs, bcc Na and rhombohedral Bi.", "Our list of phases has no other structure of this formula, so none was compared.", "Its two gaps alone don't show whether spin–orbit coupling has inverted the bands.", "Without spin–orbit coupling, the gap in r²SCAN+rVV10 of a compound of Pb, Bi or Po can be far wider than the real one, as it is in PbTe and Bi₂Te₃.", "With spin–orbit coupling a gap in r²SCAN+rVV10 is usually too narrow, unless the bands are inverted, so it needn't be nearer the real one than the gap without."], "caution": "Some of these results are doubtful; see the notes after them.", "structure": {"cell": {"a": 5.792, "b": 5.756, "c": 8.091, "alpha": 87.15, "beta": 77.34, "gamma": 74.35}, "sites": [["Cs", "2i", 0.212, 0.2588, 0.14], ["Na", "2i", 0.2262, 0.6848, 0.4755], ["Bi", "2i", 0.2956, 0.1446, 0.6505]], "relaxed_in": "r²SCAN+rVV10", "before_relaxation": {"source": "a calculated one from the Alexandria database", "space_group": "P-1", "cell": {"a": 5.911, "b": 5.921, "c": 8.268, "alpha": 88.64, "beta": 78.97, "gamma": 73.92}, "sites": [["Cs", "2i", 0.2019, 0.2381, 0.1463], ["Na", "2i", 0.2287, 0.6839, 0.4743], ["Bi", "2i", 0.2989, 0.1503, 0.6471]]}}, "values": {"formation_energy_eV_per_atom": -0.477, "energy_above_hull_meV_per_atom": 50, "cohesive_energy_eV_per_atom": 1.96, "band_gap_eV": 0.28, "gap_is_direct": false, "least_direct_gap_eV": 0.57, "density_g_per_cm3": 4.78, "volume_Å3_per_atom": 42.23, "magnetic_order": "none", "formation_energy_with_spin_orbit_eV_per_atom": -0.477, "band_gap_with_spin_orbit_eV": 0.12, "least_direct_gap_with_spin_orbit_eV": 0.29, "dimensions_of_bonding": 3, "is_polar": false, "nearest_neighbours_Å": {"Na–Bi": 3.13, "Cs–Na": 3.52}, "neighbours": {"Cs": "3 Na (1 at 3.52, 1 at 3.78 and 1 at 4.17 Å), 5 Bi at 3.81 to 4.26 Å and 2 Cs at 4.12 and 4.14 Å", "Na": "4 Bi at 3.13 to 3.31 Å, 3 Na (1 at 3.40, 1 at 3.74 and 1 at 3.84 Å) and 3 Cs (1 at 3.52, 1 at 3.78 and 1 at 4.17 Å)", "Bi": "4 Na at 3.13 to 3.31 Å, 1 Bi at 3.17 Å and 5 Cs at 3.81 to 4.26 Å"}, "lowest_mixture_of_other_formulas": [{"formula": "Na3Bi", "space_group": "P6_3/mmc", "share_of_atoms": 0.444, "formation_energy_eV_per_atom": -0.495, "structure_is_from": "the Materials Project"}, {"formula": "Cs2Bi", "space_group": "Pnma", "share_of_atoms": 0.333, "formation_energy_eV_per_atom": -0.561, "structure_is_by_analogy": true}, {"formula": "CsBi", "space_group": "P2_1/c", "share_of_atoms": 0.222, "formation_energy_eV_per_atom": -0.541, "structure_is_from": "the Materials Project"}], "energy_above_that_mixture_meV_per_atom": 50}, "notes_on_the_results": {"notes": ["With a gap as narrow as this crystal's, r²SCAN+rVV10 can put the wrong valley lowest, as it does in Ge.", "No moments survive from a start with parallel spins.", "The band gap is indirect, from a point near k = (−0.4, 0.15, 0.19) to a point near k = (−0.1, 0.09, 0.21). The least direct gap lies at a point near k = (−0.1, 0.1, 0.22). Here k is in the reciprocal axes of the conventional cell."], "on_the_method": {"known_error": "On compounds with a large volume per atom in our tests, it missed measured formation enthalpies by 0.06 eV per atom and volumes by 1.7% on average. Its competing phases and elements may have used any of our builds. Put on one zero, their energies agreed within 0.13 meV per atom in nine of ten, but about one magnetic run in fifty ended in another state."}}, "run_times": {"relaxation_and_ground_state": ["The learned potential PET-MAD, first guess at the structure, which DFT may not use (6 atoms): 8 s on 4 vCPUs (AMD EPYC).", "r²SCAN+rVV10 single point, 2 runs (6 atoms): 16 s (60 k-points) and 30 s (40 k-points, spin-polarised) on 4 vCPUs (Intel Xeon).", "r²SCAN+rVV10 relaxation, 2 runs (6 atoms): 24 s (75 k-points, 10 steps) and 38 s (168 k-points, 7 steps) on 16 vCPUs (Intel Xeon).", "r²SCAN+rVV10 single point with band energies, 3 runs (6 atoms, 96 k-points): from 8 s (bands at 39 k-points) to 11 s (bands at 275 k-points) on 16 vCPUs (Intel Xeon), summing to 27 s.", "r²SCAN+rVV10+SOC single point with band energies, 2 runs (6 atoms, 60 k-points): 9 s (bands at 15 k-points) and 12 s (with a search for the band edges over many further k-points) on 16 vCPUs (Intel Xeon).", "Together these used 33 vCPU-minutes."]}}